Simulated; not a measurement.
{"formula": "Ba2Ge", "space_group": "Pnma", "property": "surface energy and band edges", "of": {"face": "(1 0 0)", "termination": "Ba, with Ba at 1.10 Å and 2 Ge at 1.97 Å beneath it as cut"}, "method": {"name": "r²SCAN on a slab, with HSE06 for the band edges that are marked so", "program": "dft", "known_error": "In our tests on ten faces, ionisation energies were on average 0.4 eV off in HSE06 and 0.8 in r²SCAN, and up to 1.1 and 1.7 too low (MgO), and seven faces' affinities 0.3 and 0.4 eV off on average, and up to 0.9 and 1.2; the surface energy is untested."}, "notes": ["The cut breaks 14.5 Ba–Ba (3.93 to 4.08 Å) and 10.9 Ba–Ge (3.38 to 3.61 Å) bonds per nm², for the two new faces together.", "The Ba–Ba pairs were taken for bonds by their distances alone. Here those atoms are at most weakly bonded to each other, so those pairs are better read as contacts.", "The slab is bare and stoichiometric. A learned potential (PET-OMat) chose its cut and starting positions, from which r²SCAN relaxed it, with its middle held. A reconstruction may have been missed."], "caution": "Some of these results are doubtful; see the notes after them.", "structure": {"cell": {"a": 8.485, "b": 5.443, "c": 10.143}, "sites": [["Ba", "4c", 0.0173, 0.25, 0.1716], ["Ba", "4c", 0.1466, 0.25, 0.5846], ["Ge", "4c", 0.2491, 0.25, 0.9017]], "relaxed_in": "r²SCAN", "starting_structure": "a measured one from the Crystallography Open Database", "slab": {"atoms": 36, "thickness_A": 25.5, "surface_cell": {"a": 5.44, "b": 10.14, "gamma": 90.0}}}, "values": {"surface_energy_J_per_m2": 0.51, "ionisation_energy_eV": 1.78, "electron_affinity_eV": 1.6, "ionisation_energy_hse06_eV": 1.86, "electron_affinity_hse06_eV": 1.55, "gap_at_face_eV": 0.19, "tensile_surface_stress_averaged_over_directions_N_per_m": 1.1, "outer_atoms_move_out_from_slab_middle_A": {"Ba": -0.39}}, "ground_state": {"method": "r²SCAN", "program": "dft", "energy_above_hull_meV_per_atom": 0, "magnetic_order": "none"}, "notes_on_the_results": {"notes": ["The ionisation energy lies outside the usual range, so it may be wrong.", "Another cut of this face gives 0.56 J/m².", "The remaining notes are on the crystal's structure and ground state.", "In r²SCAN, a gap as narrow as this crystal's is often half the real one, or less."]}, "run_times": {"this_property": ["The learned potential PET-OMat, first guess at the structure, which DFT may not use (12 atoms): 7 s on 4 vCPUs (Intel Xeon).", "The learned potential PET-OMat, screening and relaxations of candidate slabs, 3 runs (at most 128 atoms): from 45 s (1 face) to 4.2 min (13 faces) on 16 vCPUs (AMD EPYC), summing to 5.8 min.", "r²SCAN relaxation in a fixed cell, 10 runs (cell with vacuum): from 24 s (24 atoms, 9 k-points, 5 steps) to 76 s (36 atoms, 28 k-points, 5 steps) on 16 vCPUs (AMD EPYC), summing to 6.7 min.", "r²SCAN single point, 10 runs: from 18 s (12 atoms, 490 k-points) to 1.9 min (36 atoms, 70 k-points, cell with vacuum) on 16 vCPUs (AMD EPYC), summing to 7.0 min.", "r²SCAN single point, 7 runs: from 24 s (12 atoms, 84 k-points) to 65 s (24 atoms, 12 k-points, cell with vacuum) on 4 vCPUs (AMD EPYC), summing to 4.5 min.", "r²SCAN single point with band energies, 4 runs (36 atoms, cell with vacuum): from 52 s (18 k-points, bands at 18 k-points) to 2.2 min (70 k-points, bands at 22 k-points) on 16 vCPUs (AMD EPYC), summing to 5.4 min.", "r²SCAN single point with band energies, 2 runs (12 atoms, bands at 1 k-point): 16 s (32 k-points) and 17 s (54 k-points) on 4 vCPUs (AMD EPYC).", "HSE06 single point with band energies, 2 runs (12 atoms, 32 k-points): 18 s (bands at 2 k-points) and 59 s (bands at 4 k-points) on 32 vCPUs.", "HSE06 single point, 4 runs (24 atoms, cell with vacuum): from 6.7 min (4 k-points) to 17 min (12 k-points) on 16 vCPUs (AMD EPYC), summing to 49 min.", "Together these used 21 vCPU-hours.", "These runs were for 4 cuts of its faces together."]}}